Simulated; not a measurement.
{"formula": "BaIn2O4", "space_group": "P2_1/m", "property": "point defect", "of": {"defect": "interstitial H"}, "method": {"name": "HSE06 supercell at one k-point, with the atoms held where r²SCAN left them after a search in PBEsol, and corrected for its size", "program": "VASP 6.6.1, with our DFT code for the band gap and the permittivities, and pydefect 0.10.1 for the correction", "known_error": "Hydrogen's levels were 0.09 eV from measured ones on average in eight semiconductors, though in wide gaps it came out deep where a shallow state is also seen."}, "notes": ["Charges from +1 to −1 were calculated, in a supercell of 70 atoms whose images lie 10.2 Å apart. There, at one mean-value k-point, away from Γ, VASP relaxed eleven defect structures with PBEsol, and then, with r²SCAN, the best at each charge that the defect held. A relaxation stops, often at its first step in the second functional, once it is predicted to gain under 4 meV more in the first or 8 meV in the second, and that gain is counted. One that runs out of steps may have up to 50 meV left. The size correction (after Kumagai and Oba) uses a static permittivity of 10.5 to 13.6 by axis.", "Only its likeliest places were calculated, so a lower one may have been missed. Only the nearest neighbours are listed, so longer bonds may be left out.", "The remaining notes are on the crystal's structure and ground state.", "The gap in r²SCAN is typically 20 to 30% too narrow, by our tests."], "caution": "Some of these results are doubtful; see the notes after them.", "values": {"host_band_gap_eV": 3.7, "stable_charges": [1, -1], "further_charges_may_be_stable": true, "transition_levels": [{"charges": "+1/-1", "above_valence_band_eV": 3.58, "below_conduction_band_eV": 0.12}]}, "structure": {"cell": {"a": 6.379, "b": 4.352, "c": 8.09, "beta": 101.19}, "sites": [["Ba", "2e", 0.2315, 0.25, 0.4267], ["In", "2e", 0.3457, 0.25, 0.8684], ["In", "2e", 0.8442, 0.25, 0.8883], ["O", "2e", 0.0396, 0.25, 0.6946], ["O", "2e", 0.1454, 0.25, 0.0702], ["O", "2e", 0.5593, 0.25, 0.6895], ["O", "2e", 0.6376, 0.25, 0.0693]], "relaxed_in": "r²SCAN", "starting_structure": "a calculated one from the Open Quantum Materials Database"}, "ground_state": {"method": "r²SCAN", "program": "our DFT code", "energy_above_hull_meV_per_atom": 0, "magnetic_order": "none"}, "notes_on_the_results": {"notes": ["VASP then ran HSE06 on two of the defect's structures and on the perfect cell, with the atoms held. Those are the states that were stable in r²SCAN or might become so, and the hybrid hasn't tested any other charge. The valence-band top is the perfect cell's highest level, moved by r²SCAN's step from its k-point to the true top, and the gap of 3.7 eV is HSE06's by our DFT code.", "As the Fermi level rises through the gap, the defect's charge goes from +1 to −1. (+1/−1) lies 3.58 eV above the valence-band top and 0.12 eV below the conduction-band bottom. It takes more than one electron at once, but there the charge 0 lies 0.09 eV higher by a hydrogen-like estimate, so near that a negative U isn't shown.", "Counting from the valence-band top, the study from r²SCAN's energies, in the same gap, has (+1/−1) at 3.50 eV.", "At a charge of +1, it has 1 O at 0.97 Å. At a charge of −1, it has 3 Ba at 2.51 to 2.90 Å, 7 O at 2.71 to 2.98 Å and 2 In at 2.98 to 3.01 Å.", "HSE06 often makes so wide a gap too narrow, by a few tenths of an eV or, in the widest, by over 2 eV, so levels may lie further from one edge or both than is given, and one just inside the true gap may be missed."]}, "run_times": {"this_property": ["Our DFT code, r²SCAN single point (14 atoms, 48 k-points): 9 s on 4 vCPUs (AMD EPYC).", "Our DFT code, HSE06 single point with band energies (14 atoms, 50 k-points, bands at 1 k-point): 73 s on 16 vCPUs (AMD EPYC).", "Our DFT code, r²SCAN single point with band energies (14 atoms, 80 k-points, bands at 4 k-points): 11 s on 4 vCPUs (AMD EPYC).", "Our DFT code, r²SCAN DFPT Γ-point phonons, permittivity and Born charges with their ground state (14 atoms, 72 k-points, further k-points of its own for the field's response): 38 s on 16 vCPUs (AMD EPYC).", "pydefect, finite-size charge corrections, 17 runs: 2 to 3 s each on 4 vCPUs (AMD EPYC), summing to 43 s.", "Its runs, timed or not, include those on the perfect crystal, and the semilocal search for the defect's structures."]}}